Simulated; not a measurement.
{"property": "binding energies and charge levels of a defect pair", "host": "wurtzite ZnO", "formula": "ZnO", "space_group": "P6_3mc", "defect": "Ag on a site of Zn next to Mg on a site of Zn", "symbol": "Ag_Zn–Mg_Zn", "method": "The defects' values and the gaps are calculated by DFT, and not measured. The main ones are the hybrid HSE06's, with PBE0's and r²SCAN's beside them where those were obtained. The program is the DFT code, a plane-wave PAW code, at 420 eV, with one mean-value k-point in each supercell. In every functional the cell is held at r²SCAN's lattice, and the host's sites and the distances between them are r²SCAN's. At each charge r²SCAN relaxed many starts in the small cell (sites, bonds made or broken, spins and random moves), and the best of those in the main cell. HSE06 then relaxed the best few at the charges that might be stable, with further starts where a carrier might settle on one atom. PBE0, whose gap is wider, relaxed HSE06's lowest states again. Charged cells have Kumagai and Oba's correction (Phys. Rev. B 89, 195205), by our own code, with the static permittivity. Band edges are the perfect crystal's in the same functional, a hybrid's from a coarse mesh plus r²SCAN's change to a fine one, and they aren't shifted to the measured gap. As a check of the size, r²SCAN's lowest structures were relaxed again in the large cell. There is no spin–orbit coupling, dispersion term or vibrational energy. Each run's spin is collinear and fixed. Open shells with no net spin were tried only on dangling bonds in a covalent crystal, or where some moments had turned over by themselves. Holes on separate anions were mostly tried only with parallel spins, so their net spin is undecided.", "known_error": "Against 60 measured levels of pairs, most of them in Si and none a deep one in an oxide, this method's HSE06 missed by 0.09 eV on average and by at most 0.42, so close levels or spins may be in the wrong order, and 14 of the 60 came out metastable or at or beyond a band's edge. Against 18 measured binding energies HSE06 missed by 0.21 eV on average and by at most 0.74, nearly always binding too strongly. Other functionals' values weren't checked against measurements. Levels in wide-gap oxides and nitrides are probably less sure, since they move with the share of exact exchange. The large cell moved about 95% of r²SCAN's levels and bindings by 0.09 eV or less, though it tends to move a layered host's further. Searching 61 defects again, with three times the random moves, found a lower state in HSE06 for 5 of them, by 0.2 to 0.5 eV, and at 7 of 183 stable charges.", "definitions": "The two parts are nearest neighbours of their kinds of site, and an interstitial lies beside its partner or on an atom beside it. A binding energy is the separate parts' energy less the pair's, so it's positive where they attract. At a fixed charge the parts share it in the cheapest way that their counted states allow, which may leave a hole (h⁺) or an electron (e⁻) to the crystal. At a given Fermi level each has its own stable charge, and electrons come and go at that level. A neutral defect is the lowest of its neutral state and its charged ones with their carriers given to the crystal, at the band's edge or self-trapped. Each charge has the lowest sites, shape and spin that were found for it, so a level may join states on unlike sites. Levels are thermodynamic. Stable charges, structures and unlabelled values are HSE06's. A level at or just beyond an edge is of a localised state, and may lie inside the real gap, above all where HSE06's is too narrow. Another functional's values are for the same charges, from its own valence band, and may lie outside its own gap. They're left out where no such state was obtained in it, or its lowest isn't counted. A state isn't counted if a carrier has over 30% of its weight spread on the far half of the atoms, so shallow, hydrogen-like levels are missing, and such a donor or acceptor shows as charged across the gap. Nor is one in which the host breaks down at an extreme charge, by joining its anions with more holes than the parts bring or by further atoms leaving their sites, though most that have a milder charge's shape do count, as do most pairs with v_O at +2. Such states weren't searched in full. A state's energy is its cell's less the perfect cell's, with its electrons exchanged at the valence band's top and no reservoir for its atoms. Its nearest atoms are in Å from its middle. An atom's moment is the spin in its share of the cell, which can be a neighbour's dangling bond's. A small v is a vacancy.", "notes_with_values_in_HSE06_unless_they_name_another_method": [], "band_gap_eV": {"HSE06": 2.53, "PBE0": 3.21, "r2SCAN": 1.24}, "binding_energies": {"at_fixed_charge": [{"reaction": "Ag_Zn(+1) + Mg_Zn(0) → Ag_Zn–Mg_Zn(+1)", "binding_eV": {"HSE06": 0.01, "PBE0": 0.01, "r2SCAN": -0.03, "r2SCAN_in_the_large_cell": -0.02}}, {"reaction": "Ag_Zn(0) + Mg_Zn(0) → Ag_Zn–Mg_Zn(0)", "binding_eV": {"HSE06": 0.01, "PBE0": 0.01, "r2SCAN": 0.01, "r2SCAN_in_the_large_cell": 0.0}}, {"reaction": "Ag_Zn(-1) + Mg_Zn(0) → Ag_Zn–Mg_Zn(-1)", "binding_eV": {"HSE06": 0.03, "PBE0": 0.03, "r2SCAN": 0.02, "r2SCAN_in_the_large_cell": 0.02}}], "by_fermi_level_in_HSE06": [{"fermi_level": "the valence band's top", "reaction": "Ag_Zn(+1) + Mg_Zn(0) → Ag_Zn–Mg_Zn(+1)", "binding_eV": {"HSE06": 0.01}}, {"fermi_level": "mid-gap", "reaction": "Ag_Zn(-1) + Mg_Zn(0) → Ag_Zn–Mg_Zn(-1)", "binding_eV": {"HSE06": 0.03}}, {"fermi_level": "the conduction band's bottom", "reaction": "Ag_Zn(-1) + Mg_Zn(0) → Ag_Zn–Mg_Zn(-1)", "binding_eV": {"HSE06": 0.03}}], "between_neutral_defects_in_HSE06": {"binding_eV": {"HSE06": 0.01}, "with_their_carriers_in_the_crystal": []}, "further_apart_in_r2SCAN": {"charge": -1, "about": "Some pairings beyond nearest neighbours, on the nearest pair's kinds of site, each relaxed once at its spin, with no search. A negative energy means that it's bound more strongly.", "pairings": [{"sites_apart_Å": 4.56, "energy_above_the_nearest_pair_eV": {"r2SCAN": 0.01}}, {"sites_apart_Å": 4.56, "energy_above_the_nearest_pair_eV": {"r2SCAN": 0.02}}]}}, "stable_charges_in_HSE06": [1, 0, -1], "charge_transition_levels": [{"transition": "(+1/0)", "above_valence_band_eV": {"HSE06": 0.27, "PBE0": 0.63, "r2SCAN": -0.13, "r2SCAN_in_the_large_cell": -0.09}, "below_conduction_band_in_HSE06_eV": 2.26}, {"transition": "(0/-1)", "above_valence_band_eV": {"HSE06": 1.12, "PBE0": 1.48, "r2SCAN": 0.48, "r2SCAN_in_the_large_cell": 0.48}, "below_conduction_band_in_HSE06_eV": 1.41}], "parts_alone": {"Ag_Zn": {"stable_charges_in_HSE06": [1, 0, -1], "charge_transition_levels": [{"transition": "(+1/0)", "above_valence_band_eV": {"HSE06": 0.28, "PBE0": 0.62, "r2SCAN": -0.09, "r2SCAN_in_the_large_cell": -0.07}, "below_conduction_band_in_HSE06_eV": 2.25}, {"transition": "(0/-1)", "above_valence_band_eV": {"HSE06": 1.14, "PBE0": 1.5, "r2SCAN": 0.49, "r2SCAN_in_the_large_cell": 0.5}, "below_conduction_band_in_HSE06_eV": 1.39}]}, "Mg_Zn": {"stable_charges_in_HSE06": [0], "charge_transition_levels": []}}, "states": [{"method": "HSE06", "charge": 2, "stable_for_fermi_levels_eV": null, "net_spin_μB": 3, "structure": "One Mg lies on a 4-fold site of Zn, with 4 O at 1.93 to 2.03 Å. One Ag lies on a 4-fold site of Zn, with 4 O at 2.07 to 2.09 Å. Those two atoms are 3.25 Å apart. Its largest moments, in μB, are 0.68 on Ag, 0.47 on O, 0.47 on O, 0.47 on O and 0.44 on O.", "energy_eV": {"HSE06": -2877.476}, "of_which_Kumagai_Oba_correction_eV": 0.832}, {"method": "HSE06", "charge": 1, "stable_for_fermi_levels_eV": [0.0, 0.27], "net_spin_μB": 2, "structure": "One Ag lies on a 4-fold site of Zn, with 4 O at 2.08 to 2.13 Å. One Mg lies on a 4-fold site of Zn, with 4 O at 1.93 to 1.96 Å. Those two atoms are 3.35 Å apart. Its largest moments, in μB, are 0.61 on Ag, 0.41 on O, 0.41 on O, 0.21 on O and 0.17 on O.", "energy_eV": {"HSE06": -2877.952}, "of_which_Kumagai_Oba_correction_eV": 0.251, "nearest_atoms": ["Ag -0.76 1.49 -0.07", "Mg 0.76 -1.49 0.07", "O 0.88 0.32 -0.60", "O 2.38 -2.36 -0.57", "O -0.88 -2.32 -0.57", "O 0.73 -1.40 2.02", "O -0.97 3.50 -0.60", "O -0.88 1.43 2.05", "O -2.56 0.47 -0.58"], "next_state_found": {"method": "HSE06", "higher_by_eV": {"HSE06": 0.02}, "net_spin_μB": 2, "structure": "One Mg lies on a 4-fold site of Zn, with 4 O at 1.94 to 1.96 Å. One Ag lies on a 4-fold site of Zn, with 4 O at 2.09 to 2.12 Å. Those two atoms are 3.33 Å apart. Its largest moments, in μB, are 0.60 on Ag, 0.41 on O, 0.41 on O, 0.23 on O and 0.15 on O."}}, {"method": "HSE06", "charge": 0, "stable_for_fermi_levels_eV": [0.27, 1.12], "net_spin_μB": 1, "structure": "One Ag lies 0.32 Å from a 4-fold site of Zn, with 4 O at 2.08 to 2.29 Å. One Mg lies on a 4-fold site of Zn, with 4 O at 1.92 to 1.96 Å. Those two atoms are 3.37 Å apart. Its largest moments, in μB, are 0.45 on Ag, 0.16 on O, 0.14 on O and 0.13 on O.", "energy_eV": {"HSE06": -2877.678}, "of_which_Kumagai_Oba_correction_eV": 0, "nearest_atoms": ["Ag -0.70 1.53 -0.09", "Mg 0.70 -1.53 0.09", "O 0.87 0.25 -0.60", "O -0.93 -2.37 -0.56", "O 2.32 -2.40 -0.55", "O 0.69 -1.43 2.04", "O -1.03 3.52 -0.59", "O -0.89 1.42 2.13", "O -2.62 0.41 -0.63"], "next_state_found": {"method": "HSE06", "higher_by_eV": {"HSE06": 0.02}, "net_spin_μB": 1, "structure": "One Mg lies on a 4-fold site of Zn, with 4 O at 1.93 to 1.95 Å. One Ag lies 0.31 Å from a 4-fold site of Zn, with 4 O at 2.09 to 2.25 Å. Those two atoms are 3.36 Å apart. Its largest moments, in μB, are 0.44 on Ag, 0.16 on O, 0.14 on O and 0.10 on O."}}, {"method": "HSE06", "charge": -1, "stable_for_fermi_levels_eV": [1.12, 2.53], "net_spin_μB": 0, "structure": "One Mg lies on a 4-fold site of Zn, with 4 O at 1.91 to 1.97 Å. One Ag lies on a 4-fold site of Zn, with 4 O at 2.27 to 2.30 Å. Those two atoms are 3.28 Å apart.", "energy_eV": {"HSE06": -2876.554}, "of_which_Kumagai_Oba_correction_eV": 0.1, "nearest_atoms": ["Mg 0.00 0.92 -1.36", "Ag 0.00 -0.92 1.36", "O 0.00 1.20 0.53", "O 1.62 1.84 -1.98", "O -1.62 1.84 -1.98", "O 0.00 -0.95 -1.97", "O 0.00 -0.96 3.64", "O -1.84 -2.03 0.55", "O 1.84 -2.03 0.55"]}], "search": {"charges_tried": [-3, -2, -1, 0, 1, 2], "r2SCAN_relaxations_in_the_small_cell": 229, "r2SCAN_relaxations_in_the_main_cell": 21, "HSE06_relaxations": 19}, "host_crystal": {"lattice": "relaxed in r²SCAN", "primitive_cell_Å": ["3.2351 0.0000 0.0000", "-1.6176 2.8017 0.0000", "0.0000 0.0000 5.2112"], "atoms_Å": ["Zn 0.0000 1.8678 5.2096", "Zn 1.6176 0.9339 2.6040", "O 0.0000 1.8678 1.9767", "O 1.6176 0.9339 4.5823"], "static_permittivity_in_r2SCAN_xx_yy_zz": [8.8, 8.8, 9.7], "supercells": {"small": {"atoms": 72, "nearest_image_Å": 10}, "main": {"atoms": 140, "nearest_image_Å": 12.4, "matrix": [[2, 4, -1], [1, -3, -1], [-4, -3, -1]], "k_point": [0.23, -0.23, 0.25]}, "large": {"atoms": 280, "nearest_image_Å": 16}}}, "run_times": ["search of many r²SCAN relaxations, four at a time, in the small cell, 8 runs (72 atoms): 416 to 1,441 s each on 16 vCPUs (AMD EPYC, Intel Xeon).", "r²SCAN relaxation, in the main cell, 26 runs: 40 to 303 s each on 8 vCPUs (AMD EPYC, Intel Xeon).", "HSE06 band edges, in the primitive cell (4 atoms): 8 s on 32 vCPUs (AMD EPYC).", "r²SCAN band edges, in the primitive cell, 2 runs (4 atoms): 5 to 10 s each on 32 vCPUs (AMD EPYC).", "HSE06 relaxation, in the main cell, 20 runs: 5 to 19 s each on one H100.", "r²SCAN relaxation, in the large cell: 57 s on 32 vCPUs (AMD EPYC).", "r²SCAN relaxation, in the large cell, 3 runs: 6 to 10 s each on one H100.", "PBE0 relaxation, in the main cell, 4 runs: 5 to 10 s each on one H100.", "PBE0 band edges, in the primitive cell (4 atoms): 7 s on 32 vCPUs (AMD EPYC)."]}